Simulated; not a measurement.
{"formula": "CsTlMnBr4", "space_group": "P2_1/m", "property": "refractive index and optical absorption", "method": {"name": "r²SCAN+U+rVV10 by independent particles, moved to HSE06's gap, without excitons, local fields, phonons or spin–orbit coupling", "program": "dft", "known_error": "We have no test on magnets, and in our tests on 54 other crystals with direct gaps over 1.2 eV, it missed the refractive index measured below the gap by 3% on average."}, "notes": ["In a magnet one shift for all transitions is crude, and those within an ion's own shell, which colour many such crystals, are missing. If p, d or f levels of Tl form a band edge, spin–orbit coupling mixes them, which can brighten a weak or forbidden transition, though not one that parity forbids, and can shrink the spread between polarisations.", "Spin–orbit coupling, which is left out, narrows the band gap by an estimated 0.38 eV, and may move the onsets by as much.", "The onsets share the error of HSE06's gap. In our tests on 44 magnetic insulators of 3d metals, HSE06 missed the measured gap, mostly an edge of absorption, by 0.7 eV on average, and was usually too wide.", "Coordinates of k are in the reciprocal axes of the conventional cell.", "The remaining notes are on the crystal's structure and ground state.", "In our tests on five chlorides and bromides, the gap in r²SCAN with a U was up to 1.5 eV too narrow.", "With spin–orbit coupling a gap in r²SCAN+U+rVV10 is usually too narrow, so it needn't be nearer the real one than the gap without.", "r²SCAN+U+rVV10 can choose the wrong magnetic order, or give one to a crystal that really has none."], "structure": {"cell": {"a": 6.689, "b": 7.555, "c": 10.518, "beta": 113.39}, "sites": [["Cs", "2e", 0.1831, 0.25, 0.4119], ["Tl", "2e", 0.3188, 0.25, 0.9743], ["Mn", "2e", 0.6823, 0.25, 0.7939], ["Br", "2e", 0.8903, 0.25, 0.0513], ["Br", "2e", 0.8933, 0.25, 0.6466], ["Br", "4f", 0.4397, 0.5148, 0.7358]], "relaxed_in": "r²SCAN+U+rVV10 (U = 1.7 eV on Mn)", "starting_structure": "a calculated one from the Alexandria database"}, "values": {"refractive_index_at_long_wavelengths": 1.89, "electronic_permittivity": 3.58, "refractive_index_at_589_nm": 1.95, "refractive_index_at_589_nm_by_polarisation": {"along b": 1.91, "at 36° from a": 1.95, "at 12° from c": 1.98}, "birefringence_at_long_wavelengths": 0.061, "birefringence_at_589_nm": 0.069, "abbe_number": 23, "onset_of_direct_absorption_at_1_per_μm_eV": 4.48, "onset_above_band_gap_eV": 0.12, "onset_of_direct_absorption_at_10_per_μm_eV": 4.94, "direct_absorption_at_589_nm_per_μm": 0, "efficiency_of_an_ideal_solar_cell_0.5_μm_thick_by_direct_absorption_percent": 0.0}, "ground_state": {"method": "r²SCAN+U+rVV10", "program": "dft", "energy_above_hull_meV_per_atom": 45, "magnetic_order": "antiferromagnetic"}, "notes_on_the_results": {"notes": ["Every transition is moved up by 0.53 eV, which makes the least direct gap 4.46 eV, as in HSE06. The band gap in HSE06 is 4.35 eV, and without phonons nothing is absorbed between the two.", "The transition across r²SCAN+U+rVV10's least direct gap, at the zone-boundary point k = (0.5, 0, −0.5), is weak: its Kane energy 2|p|²/m is 0.12 eV, as a mean over polarisations. The first transition at that point whose mean Kane energy is 1 eV or more lies 0.27 eV higher.", "Some polarisation reaches 1 per μm at 4.46 eV, and at 4.68 eV all of them do, a spread of 0.22 eV. The first polarisation lies at 3° from a and the last nearly perpendicular to the ab plane, 77° apart.", "Up to 11 eV, the mean ε₂, smoothed by 0.1 eV, has peaks of 5.1 at 6.4 eV and 3.8 at 9.1 eV."]}, "run_times": {"this_property": ["HSE06 single point with band energies (14 atoms, 12 k-points, bands at 9 k-points, spin-polarised): 39 s on 16 vCPUs (AMD EPYC).", "r²SCAN+U+rVV10 single point with independent-particle optics (14 atoms, 80 k-points, 40-point k-mesh for the optics, 159 bands, k·p interpolation between the k-points, spin-polarised): 2.0 min on 16 vCPUs (Intel Xeon).", "r²SCAN+U+rVV10 single point with independent-particle optics (14 atoms, 80 k-points, 1 k-point for the optics, 49 empty bands, spin-polarised): 61 s on 16 vCPUs (AMD EPYC).", "Together these used 59 vCPU-minutes."]}}